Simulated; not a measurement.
{"fragment": "Al(CH3)2Cl", "formula": "AlC2H6Cl", "covered_by": "F*, 21 in the cell, or 15.0 a nm²", "face": "Al₃Ti(110)", "about": "Part of a network of reactions for the thermal atomic layer deposition of Al3Ti on itself. The slab was cut from the crystal at rev-vdW-DF2's lattice (a = 3.833, c = 8.610 Å), and is 8.1 Å thick, with its lowest 57% of atoms held and Al outermost. In rev-vdW-DF2 it had the lowest surface energy of 23 endings of 9 low-index faces that aren't polar, each in its smallest cell, at chemical potentials midway between those of the film's equilibria with its two neighbouring solids. In rev-vdW-DF2's tests of this slab with Cl, CO and an adatom, a finer k-mesh than the energies' moved an energy of adsorption by up to 0.03 eV (1.9%), a wider cell (where the site was the same) by 0.007 eV (0.5%), and more held layers by 0.07 eV (4.5%), where the percentages are of those energies' mean size.", "method": "Plane-wave PAW DFT in our DFT code. rev-vdW-DF2 made the structures and vibrations, from starts that learned potentials proposed, and r²SCAN+rVV10, optB88-vdW and RPBE are single points on those structures. optB88-vdW is close kin to rev-vdW-DF2, so their agreement shows little. RPBE has no dispersion, so it binds large fragments too weakly, to the slab and to each other. A star marks what is adsorbed. Energies are electronic, with no zero-point energy unless they say so. PET-MAD ran with D3 dispersion. The slab is Al66Ti18, with its lowest 48 atoms held, in a cell of 1.40 nm² by 27.5 Å, with a dipole correction. Its k-mesh is 2×2 shifted for structures and 3×3 shifted for energies, which are extrapolated from a Gaussian smearing of 0.2 eV. Each energy had a search for lower electronic states. rev-vdW-DF2's also tested for a magnet, and the other methods have spin only where it found one. In a bond or a structure the slab's atoms are marked (s) and the layer's (l), and z is from the slab's highest atom under the layer alone. Atoms count as bonded within 1.22 times the sum of their covalent radii plus 0.1 Å, and hollows of different stacking aren't told apart. Wavenumbers are with the slab held still, so by the reduced mass the stretch of a bond to one of its atoms is too low, by up to about half where that atom is much the lighter. The layer is held still too, so the stretch of a heavy atom's bond to one of its light atoms can be several times too low. The layer's copies are spectators, and whatever the equation names is added to them. Every structure has that same count, which stay whole on the slab but are arranged anew, and its energy is taken against the layer alone, as its own search arranged it, which needn't be the lowest way. What is added can squeeze the spectators into the rest of a small cell, which can cost more than on a wide face at this coverage. Only a metal atom that is added, bare or in a complex, may bond to spectators, and not if one of its ligands is their like. Any other bond to one counts as another species, and so as another step. Whether such a layer would form, or last at a process's temperature, isn't tested here.", "the_layer_alone_in_rev-vdW-DF2": {"copies_by_their_bonds": {"F to 2 Al": 16, "F to 1 Al and 1 Ti": 4, "F to 2 Al and 1 Ti": 1}, "it_rebuilds_the_face": "It moves atoms of the slab by up to about 1.3 Å."}, "known_errors": ["Against 9 binding energies of H, O and small molecules on Ru, Rh and Ir, derived from measurements, the mean absolute error was 0.33 eV (29% of the mean size) in rev-vdW-DF2, 0.49 (43%) in r²SCAN+rVV10, 0.33 (29%) in optB88-vdW and 0.29 (25%) in RPBE. In rev-vdW-DF2, all of them were too strong. RPBE's error is mostly that of NH₃ and two alkanes, which it binds too weakly or not at all. In rev-vdW-DF2, 7 differences between them of over 0.2 eV (0.61 on average) were 25% off, and 100% had the right sign. So rev-vdW-DF2 missed our pass mark (0.2 eV and 25%, with differences under 50% off and 85% right in sign). Trends between faces are barely tested. No measured case had a halogen, a precursor or a large ligand, or was on Mo or a compound.", "In all 26 whole reactions that were checked against tabulated enthalpies (of metal halides, carbonyls and RuO₄), all four methods put the way from the gaseous precursor to the film too far uphill, by a mean 1.6 to 1.9 eV a molecule (47% to 57% of the mean size). Their spread doesn't show this error, and how it's shared among the steps is unknown.", "That check is of clean faces. Among spectators only two values were checked, water's binding among O on Ru and CO's barrier to burning among O on Rh (with 0.44 of a layer, against the measured 0.5), and the mean absolute error was 0.18 eV (20% of the mean size) in rev-vdW-DF2, 0.33 (37%) in r²SCAN+rVV10, 0.18 (21%) in optB88-vdW and 0.27 (30%) in RPBE. These are too few for a pass.", "A lower arrangement may exist. A fragment that is no step's reactant has seldom had such a start.", "Of 161 random states and tops on covered faces, a search twice as long from another seed found one lower by over 0.1 eV for 29 (18%), by 1.12 eV at most, and only a higher one for 25. It found one for 1 of the 2 that had none.", "In 14 random cases with no spin in the narrower cells, VASP's r²SCAN+rVV10 gave the saddles' heights over their two ends within 0.008 eV of this program's on average (1.0% of their mean size), and 0.04 eV at worst."], "search": "The learned potential PET-MAD relaxed 112 starts, and then 144 changes to the lowest. The starts brought the free molecule down onto the layer or into a hole in it, or took its poses from the clean face, so a lower form may lie behind a barrier. Some were set aside, as one of the slab's atoms left its site (33 starts); it broke up (1 start). Another learned potential relaxed the lowest again. DFT relaxed 5 of the proposed structures.", "reaction": "Al(CH3)2Cl(g) → Al(CH3)2Cl*", "its_energy_eV": {"covered": {"rev-vdW-DF2": -1.06, "r²SCAN+rVV10": -1.15, "optB88-vdW": -1.33, "RPBE": -0.34, "range": "0.99 eV, 102% of their mean size (0.27 eV without RPBE)", "signs": "agree"}, "clean": {"rev-vdW-DF2": -1.05, "r²SCAN+rVV10": -1.09, "optB88-vdW": -1.03, "RPBE": -0.18}}, "rise_from_the_clean_face_eV": {"rev-vdW-DF2": -0.01, "r²SCAN+rVV10": -0.06, "optB88-vdW": -0.3, "RPBE": -0.16, "range": "0.29 eV, 219% of their mean size (0.29 eV without RPBE)", "signs": "too near zero to tell"}, "in_rev-vdW-DF2": {"bonded": "Cl to 1 Al; Al to a spectator's F", "bonded_on_the_clean_face": "Al to 4 Al and 1 Ti; Cl to 2 Al", "bonds_to_the_slab_Å": {"Cl10–Al(s)": [2.27]}, "own_bonds_Å": {"Al1–C2": 1.94, "Al1–C6": 1.95, "Al1–Cl10": 2.39}, "bader_charge_e": 0.1, "bader_charges_e": {"Al1": 2.34, "C2": -0.73, "C6": -0.73, "Cl10": -0.81}, "work_function_eV": {"the_layer_alone": 4.83, "with_it": 4.54}, "to_the_nearest_spectators_Å": ["Al1–F(l) 1.82", "Cl10–F(l) 2.87", "Cl10–F(l) 3.00"], "structure_Å": "Al1 0.00 0.00 3.20; C2 0.31 1.78 3.93; H3 0.61 1.75 4.99; H4 -0.61 2.39 3.86; H5 1.10 2.30 3.37; C6 -1.24 -1.40 3.73; H7 -1.07 -1.72 4.77; H8 -1.14 -2.30 3.10; H9 -2.28 -1.06 3.66; Cl10 2.14 -1.05 3.11; Al(s) 2.71 -1.53 0.97; F(l) -0.09 0.19 1.39; F(l) 4.20 -0.49 1.20; F(l) 1.01 -2.11 0.55"}, "notes": ["Al(CH3)2Cl* is bound differently on the clean face (Al to 4 Al and 1 Ti; Cl to 2 Al), so the two faces' values are of unlike states."], "doubts": ["Some of these results are doubtful; see the notes after them."], "notes_on_the_results": {"doubts": ["Al(CH3)2Cl*, with the layer, moves an atom of the slab by about 1.82 Å, so it doesn't simply lie on the face as that was cut.", "In rev-vdW-DF2 3 of 4 starts of Al(CH3)2Cl* on the clean face didn't stay as they were. The lowest of those became Al(CH3)Cl* + CH3*, 0.35 eV below the given state, which may be short-lived."]}, "run_times": ["a search for a fragment's layers with the learned potential PET-MAD (114 atoms): 4,804 s on 16 vCPUs (AMD EPYC).", "anneals by molecular dynamics, and relaxations with a learned potential, and not DFT (105 atoms): 137 s on one shared H100.", "relaxations with a learned potential, and not DFT, 2 runs (105 to 115 atoms): 1 to 3 s each on one shared H100.", "rev-vdW-DF2 relaxation of a slab in our DFT code, 10 runs (105 to 115 atoms): 86 to 697 s each on 16 vCPUs (AMD EPYC, Intel Xeon).", "rev-vdW-DF2 single point on a slab in our DFT code, with a search for lower electronic states, 4 runs (105 to 115 atoms): 20 to 701 s each on 16 vCPUs (AMD EPYC, Intel Xeon).", "a search for a fragment's poses with the learned potential PET-MAD (94 atoms): 1,115 s on 16 vCPUs (Intel Xeon).", "a search for a fragment's poses among spectators with the learned potential PET-MAD (115 atoms): 1,273 s on 16 vCPUs (AMD EPYC).", "r²SCAN+rVV10 single point on a slab in our DFT code, with a search for lower electronic states, 2 runs (105 to 115 atoms): 124 to 144 s each on 16 vCPUs (AMD EPYC).", "optB88-vdW single point on a slab in our DFT code, with a search for lower electronic states, 2 runs (105 to 115 atoms): 43 to 46 s each on 16 vCPUs (AMD EPYC).", "RPBE single point on a slab in our DFT code, with a search for lower electronic states, 2 runs (105 to 115 atoms): 41 to 46 s each on 16 vCPUs (AMD EPYC).", "rev-vdW-DF2 force constants of an adsorbate by finite differences in our DFT code, 2 runs (115 atoms): 429 to 461 s each on 16 vCPUs (AMD EPYC)."]}